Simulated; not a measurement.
{"fragment": "HfNI2", "formula": "HfNI2", "face": "HfN(100)", "about": "Part of a network of reactions for the thermal atomic layer deposition of HfN on itself. The slab was cut from the crystal at rev-vdW-DF2's lattice (a = 4.529 Å), and is 6.9 Å thick, with its lowest 50% of atoms held and Hf and N outermost. In rev-vdW-DF2 it had the lowest surface energy of 6 endings with the film's own formula, of 6 low-index faces that aren't polar, each in its smallest cell. In rev-vdW-DF2's tests of this slab with Cl, CO and an adatom, a finer k-mesh than the energies' moved an energy of adsorption by up to 0.02 eV (1.1%), a wider cell (where the site was the same) by 0.01 eV (0.6%), and more held layers by 0.07 eV (3.0%), where the percentages are of those energies' mean size. Its low work function can bring the program's warning of density in the vacuum, but 7.5 Å more vacuum moved the energies of NH₃, NH₂ and Br by at most 0.001 eV (0.1% of their binding). Vibrations are taken on a rigid slab, so by the reduced mass the stretch of a bond to one of its N, other than H's, can be a quarter or more too low.", "method": "Plane-wave PAW DFT. rev-vdW-DF2 made the structures and vibrations, from starts that learned potentials proposed, and r²SCAN+rVV10, optB88-vdW and RPBE are single points on those structures. optB88-vdW is close kin to rev-vdW-DF2, so their agreement shows little, and RPBE has no dispersion, so it binds large fragments too weakly. A star marks what is adsorbed. Each fragment is alone in its cell on a clean face, where a film that grows is crowded and rough. Energies are electronic, with no zero-point energy unless they say so. The slab is Hf40N40, with its lowest 40 atoms held, in a cell of 1.03 nm² by 22.5 Å, with a dipole correction. Its k-mesh is 2×2 shifted for structures and 3×3 for energies, which are extrapolated from a Gaussian smearing of 0.2 eV. Each energy had a search for lower electronic states. rev-vdW-DF2's also tested for a magnet, and the other methods have spin only where it found one. Free molecules and solids were relaxed in rev-vdW-DF2 too, in cells and meshes of their own, and each method has one cutoff for them and the slab. Atoms count as bonded within 1.22 times the sum of their covalent radii plus 0.1 Å, and hollows of different stacking aren't told apart. Wavenumbers are with the slab held still, so by the reduced mass the stretch of a bond to one of its atoms is too low, by up to about half where that atom is much the lighter.", "search": "The learned potential PET-MAD relaxed 112 starts, which were made by docking it at random sites. It then tried 64 changes to the lowest. Another learned potential relaxed 144 more starts. DFT relaxed 2 of the proposed structures.", "known_errors": ["Against 9 binding energies of H, O and small molecules on Ru, Rh and Ir, derived from measurements, the mean absolute error was 0.33 eV (29% of the mean size) in rev-vdW-DF2, 0.49 (43%) in r²SCAN+rVV10, 0.33 (29%) in optB88-vdW and 0.29 (25%) in RPBE. In rev-vdW-DF2, all of them were too strong. RPBE's error is mostly that of NH₃ and two alkanes, which it binds too weakly or not at all. In rev-vdW-DF2, 7 differences between them of over 0.2 eV (0.61 on average) were 25% off, and 100% had the right sign. So rev-vdW-DF2 missed our pass mark (0.2 eV and 25%, with differences under 50% off and 85% right in sign). Trends between faces are barely tested. No measured case had a halogen, a precursor or a large ligand, or was on Mo or a compound.", "In all 26 whole reactions that were checked against tabulated enthalpies (of metal halides, carbonyls and RuO₄), all four methods put the way from the gaseous precursor to the film too far uphill, by a mean 1.6 to 1.9 eV a molecule (47% to 57% of the mean size). Their spread doesn't show this error, and how it's shared among the steps is unknown.", "A random 75 early fragments were searched again, about three times as hard and from another seed. In rev-vdW-DF2 that found a state over 0.1 eV lower (3% of a mean formation energy) in 6 of them, by at most 0.8 eV. The larger ones among them had had about 50 to 65 starts on PET-MAD, where later ones have 112."], "formation_energy_eV": {"reaction": "Hf(solid) + 2 HI(g) + NH3(g) → HfNI2* + 2.5 H2(g)", "rev-vdW-DF2": -5.5, "r²SCAN+rVV10": -6.15, "optB88-vdW": -5.92, "RPBE": -4.28, "range": "1.87 eV, 34% of their mean size (0.65 eV without RPBE)", "signs": "agree"}, "in_rev-vdW-DF2": {"bonded": "Hf to 4 Hf and 1 N; I to 1 Hf (×2); N to 1 Hf", "bonds_to_the_slab_Å": {"Hf1–N(s)": [2.15], "Hf1–Hf(s)": [3.0, 3.27, 3.28, 3.43], "I2–Hf(s)": [3.07], "I3–Hf(s)": [3.06], "N4–Hf(s)": [2.01]}, "own_bonds_Å": {"Hf1–I2": 2.85, "Hf1–I3": 2.85, "Hf1–N4": 1.86}, "bader_charge_e": -0.87, "bader_charges_e": {"Hf1": 1.73, "I2": -0.62, "I3": -0.62, "N4": -1.37}, "work_function_eV": {"clean": 2.87, "with_it": 3.74}, "d_band_centre_of_the_bonded_atoms_when_clean_eV": 1.44, "largest_move_of_a_slab_atom_Å": 0.32, "wavenumbers_cm-1": "32 36 46 72 78 99 116 168 169 234 587 763", "poses_and_their_eV_above_it_on_the_structures_mesh": [["Hf to 4 Hf and 1 N; I to 1 Hf (×2); N to 1 Hf", 0.0], ["Hf to 2 Hf; I to 1 Hf (×2); N to 1 Hf", 0.64]], "structure_Å": "Hf1 0.00 0.00 2.23; I2 2.64 -0.75 2.98; I3 -2.20 1.64 2.97; N4 -0.83 -1.67 2.15; Hf(s) -2.01 1.22 -0.06; Hf(s) -0.97 -1.95 0.17; Hf(s) 2.18 -0.87 -0.06; Hf(s) 1.12 2.24 -0.11; N(s) 0.08 0.15 0.08"}, "run_times": ["a search for a fragment's poses with the learned potential PET-MAD (84 atoms): 277 s on 16 vCPUs (AMD EPYC).", "relaxations with a learned potential, and not DFT (84 atoms): 16 s on one shared H100.", "rev-vdW-DF2 relaxation of a slab, 3 runs (80 to 84 atoms): 41 to 204 s each on 16 vCPUs (AMD EPYC).", "rev-vdW-DF2 single point on a slab, with a search for lower electronic states, 3 runs (80 to 84 atoms): 29 to 626 s each on 16 vCPUs (AMD EPYC, Intel Xeon).", "r²SCAN+rVV10 single point on a slab, with a search for lower electronic states, 2 runs (80 to 84 atoms): 176 to 399 s each on 16 vCPUs (AMD EPYC, Intel Xeon).", "optB88-vdW single point on a slab, with a search for lower electronic states, 2 runs (80 to 84 atoms): 79 to 164 s each on 16 vCPUs (AMD EPYC, Intel Xeon).", "RPBE single point on a slab, with a search for lower electronic states, 2 runs (80 to 84 atoms): 51 to 66 s each on 16 vCPUs (AMD EPYC).", "rev-vdW-DF2 force constants of an adsorbate by finite differences in the DFT code (84 atoms): 469 s on 16 vCPUs (Intel Xeon)."]}